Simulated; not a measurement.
{"formula": "ZrRhSi", "space_group": "Pnma", "property": "optical response and colour of a metal", "method": {"name": "r²SCAN", "program": "dft", "known_error": "In our tests on 21 metals, its reflectance near 633 nm missed the measured one by 4 percentage points in the median, but by 19 to 28 in copper, TiN and AuAl₂, and in an earlier test by 38 in VN."}, "notes": ["The spectrum is that of independent particles, without local fields or spin–orbit coupling. The free electrons' damping isn't calculated, but taken as 0.1 eV. The transitions between bands are smeared by 0.1 eV, and their lifetimes, which would smooth peaks and dips, are left out.", "A reflectance is a flat surface's at normal incidence, and the colour is that of its mirror reflection in daylight. They and ε are means over polarisations. The film is free-standing and has that mean ε, and the sunlight is AM1.5G. The sphere is far smaller than the wavelength, and a value for a range is a mean over photon energy.", "The lowest plasmon is taken as the first energy at which ε₁ rises through zero with an ε₂ under 2, or under 5 if that zero is sharp. The strongest peak of energy loss can lie far higher. Over 8 eV ε₁ often grazes zero, so the plasmon can be many eV wide, and another zero could have counted. Its energy hasn't been tested against measurement."], "structure": {"cell": {"a": 6.576, "b": 3.929, "c": 7.431}, "sites": [["Zr", "4c", 0.0176, 0.25, 0.1867], ["Rh", "4c", 0.1471, 0.25, 0.5669], ["Si", "4c", 0.2762, 0.25, 0.8859]], "relaxed_in": "r²SCAN", "starting_structure": "a calculated one from the Open Quantum Materials Database"}, "values": {"unscreened_plasma_energy_of_free_electrons_eV": 3.01, "least_unscreened_plasma_energy_over_polarisations_eV": 2.51, "polarisation_of_plasmon_and_onset": "along c", "lowest_plasmon_eV": 19.55, "interband_onset_eV": null, "reflectance_percent": {"450 nm": 47, "550 nm": 49, "633 nm": 53, "650 nm": 53}, "permittivity_at_633_nm": {"ε1": 5.1, "ε2": 22}, "interband_ε2": {"0.5 eV": 30, "0.75 eV": 21, "1 eV": 24, "1.25 eV": 28, "1.5 eV": 27, "2 eV": 22, "3 eV": 16, "5 eV": 9.7}, "colour_CIELAB": {"L*": 76, "a*": 2, "b*": 3, "C*": 4}, "sunlight_absorbed_by_an_opaque_piece_percent": 48, "daylight_through_a_10_nm_film_percent": 24, "width_of_hyperbolic_range_eV": 0.0, "absorption_of_a_small_sphere_in_water_um2_per_um3": {"400 to 700 nm": 13, "700 to 1350 nm": 4.1}, "mean_interband_ε2_from_800_to_2500_nm": 25}, "ground_state": {"method": "r²SCAN", "program": "dft", "energy_above_hull_meV_per_atom": 0, "magnetic_order": "none"}, "notes_on_the_results": {"notes": ["The free electrons' plasma energy is 3.01 eV (2.5 along a, 3.1 along b and 3.3 along c). The plasmon is given for light polarised along c, where the crystal conducts best. That polarisation's ε₁ first rises through zero at 0.72 eV, but with an ε₂ of 21 that is too damped to count as a plasmon. The lowest zero that is sharp, or has little loss, is the plasmon at 19.55 eV.", "Up to 8 eV, the mean ε₂ of the transitions between bands has a local peak of 28 at 1.3 eV. For light polarised along c, the ε₂ of the transitions between bands is already over 1 at 0.3 eV, the lowest energy that is looked at, so no onset is given. A clear window, in which it stays under 1 just above the plasmon, is looked for only where the plasmon lies under 5 eV.", "The absorption of a small sphere of it in water has no strong, clear peak between 0.5 and 5 eV, but rises to 43 μm² per μm³ by 5 eV. The sphere's plasmon needs ε₁ near −3.5 and a small ε₂.", "From 5.58 eV to 6.19 eV, ε₁ is negative for one polarisation and positive for another, and that is the widest of several such stretches. But to count as hyperbolic it has to be larger in size than ε₂ in both, and no such range is 0.05 eV wide. Within that stretch it comes nearest at 5.76 eV, where ε is −0.56 + 8.4i along a, 1.4 + 9.8i along b and 0.29 + 7.8i along c."]}, "run_times": {"this_property": ["r²SCAN single point with independent-particle optics (12 atoms, 320 k-points, 98 empty bands): 24 min on 4 vCPUs (AMD EPYC)."]}}